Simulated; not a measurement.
{"formula": "ScSb", "space_group": "Fm-3m", "property": "surface energy and work function", "of": {"face": "(1 0 0)", "termination": "ScSb, with ScSb at 2.93 Å beneath it as cut"}, "method": {"name": "r²SCAN+rVV10 on a slab", "program": "dft", "known_error": "In our r²SCAN tests, work functions were 0.2 eV too low on average and up to 0.7 (37 faces of 16 crystals), and five elements' mean surface energies within 21% of measurement; compounds' are untested."}, "notes": ["The surface stress is rough: in our test on one face of a metal, it went from 0.8 to 1.9 N/m with the mesh and the thickness.", "The cut breaks 11.7 Sc–Sb (2.93 Å) bonds per nm², for the two new faces together.", "The slab is bare and stoichiometric. A learned potential (PET-OMat) chose its cut and starting positions, from which r²SCAN+rVV10 relaxed it. A reconstruction may have been missed, and no other thickness was tried.", "The values leave out spin–orbit coupling."], "structure": {"cell": {"a": 5.859}, "sites": [["Sc", "4a", 0, 0, 0], ["Sb", "4b", 0.5, 0.5, 0.5]], "relaxed_in": "r²SCAN+rVV10", "starting_structure": "a measured one from the Crystallography Open Database", "slab": {"atoms": 10, "thickness_A": 14.6, "surface_cell": {"a": 4.14, "b": 4.14, "gamma": 90.0}}}, "values": {"surface_energy_J_per_m2": 0.75, "work_function_eV": 4.33, "tensile_surface_stress_averaged_over_directions_N_per_m": 1.4, "outer_atoms_move_out_from_slab_middle_A": {"Sc": -0.12, "Sb": 0.12}}, "ground_state": {"method": "r²SCAN+rVV10", "program": "dft", "energy_above_hull_meV_per_atom": 0, "magnetic_order": "none"}, "run_times": {"this_property": ["The learned potential PET-OMat, first guess at the structure, which DFT may not use (2 atoms): 8 s on 4 vCPUs (AMD EPYC).", "The learned potential PET-OMat, screening and relaxations of candidate slabs, 3 runs (at most 112 atoms): from 24 s (1 face) to 51 s (7 faces) on 16 vCPUs (AMD EPYC), summing to 1.9 min.", "r²SCAN+rVV10 relaxation in a fixed cell, 5 runs (cell with vacuum): from 8 s (10 atoms, 81 k-points, 3 steps) to 46 s (32 atoms, 35 k-points, 5 steps) on 16 vCPUs (AMD EPYC), summing to 2.4 min.", "r²SCAN+rVV10 single point, 5 runs: from 18 s (2 atoms, 4,508 k-points) to 63 s (4 atoms, 2,240 k-points) on 4 vCPUs (AMD EPYC), summing to 3.4 min.", "r²SCAN+rVV10 single point, 4 runs (cell with vacuum): from 22 s (16 atoms, 140 k-points) to 39 s (32 atoms, 70 k-points) on 16 vCPUs (AMD EPYC), summing to 2.1 min.", "Together these used 1.9 vCPU-hours.", "These runs were for 5 cuts of its faces together."]}}